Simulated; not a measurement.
{"film": "amorphous In–Ga oxide (In:Ga = 2:1)", "defect": "an oxygen vacancy", "method": "Plane-wave PAW DFT in VASP 6.6.1, with the potentials In_d, Ga_d_GW, Zn, O and H, at 450 eV, in a periodic amorphous cell of about 72 metal atoms, made self-consistent at the one k-point (¼, ¼, ¼). Each run begins with a rough one in PBEsol, which in a charged cell gives a BRMIX warning, as it starts from neutral atoms. Every run is a single point at a structure that r²SCAN relaxed in our DFT code, in a cell that a learned potential had quenched. A defect's structure is a minimum from a search about one site. It needn't be the lowest there, nor its charge the stable one. The cell has one defect for about 100 O, and a uniform background cancels any charge. Its O are matched to the perfect film's by the least movement, which also names any vacant site, and a distance from the defect is from the nearest of that site and its H. The O K edge is the absorption of X-rays by one O's 1s electron, in the dipole approximation, as the mean of three polarisations. The cell is made self-consistent, without spin, with a whole 1s electron or half of one taken from that O and from the cell, in the meta-GGA r²SCAN or LAK. With that density held, the empty levels are found at four special k-points. A line's energy is its level, plus the cost in total energy of the whole hole in the same functional, plus one constant for each method, which puts crystalline ZnO's highest peak at 537.6 eV, the median of seven published spectra, which span 1.1 eV. Lines are Gaussians, 1 eV wide at half height, and there are no vibrations or excitations of a second electron. Everything is for 528 to 548 eV. The edge is where the cross-section first reaches 0.25 Mb, the mean energy is weighted by it, and a peak is a maximum that stands out by 3% of the highest. An initial-state shift is the depth of r²SCAN's 1s level with no hole, less the mean in the perfect cell. For that, the levels of the half of the atoms that lie furthest from the defect are aligned with the perfect cell's. The O is the hydroxyl's, or at a vacancy the one within 4 Å whose level the vacancy changes most, up or down. It's compared with the O at the same site of the perfect film. A film's spectrum would be the mean over all its O. The initial-state shifts aren't corrected for the charged defect's periodic images or background. In, Ga and Zn count as bonded to O within 2.65, 2.35 and 2.5 Å, and to H within 2.45, 2.2 and 2.25, and H to O within 1.3.", "film's_making": "The film is modelled by 8 cubic, periodic and stoichiometric cells of 180 atoms, with no surface and no hydrogen of their own. A learned potential cooled each from a melt, at 10 K/ps from 1,900 to 700 K, at no pressure. r²SCAN relaxed the cells to zero pressure, though a cube keeps a shear stress of about 1 GPa, and aged them: it put a vacancy (neutral, and +2) or a proton at each O, or a hydride beside each metal atom, relaxed, undid that and relaxed again, and kept any form that was over 0.04 eV lower with no O–O or metal–metal bond. A wider search can still find lower ones. A sputtered or ALD film isn't made so, and its structure may differ.", "known_errors": "At three sites in r²SCAN with a whole hole, a 3×3×3 mesh in place of the four k-points changed the cross-section by 1% on average, and moved the edge and peaks by at most 0.1 eV, though a faint peak can come or go. No larger cell was tried, and no second code has repeated a spectrum.", "lab_check": "Six measured peaks of crystalline β-Ga₂O₃, In₂O₃ and Mg(OH)₂ were compared with our nearest ones. On the scale that we had fixed beforehand, from the highest peaks of ZnO and MgO, r²SCAN's with a whole hole were 1.0 eV off on average, or 30% of the peaks' spacing, which misses our bar of 15%. That matched different peaks of MgO, so after seeing the spectra we set the scale here on ZnO alone. On it the miss is 0.5 eV (15%) with a whole hole in either functional, which is no fresh test. Half a hole does as well on the oxides, but gives no separate first peak in the hydroxide. The heights weren't checked, and we found no measured spectrum of a film like these or of a defect.", "series": "O K edges: oxygen vacancies in amorphous In–Ga oxide (In:Ga = 2:1)", "cell": {"name": "cell 7, site 161", "atoms_with_no_defect": "In48 Ga24 O108", "side_Å": 13.21, "film's_density_g/cm³": 6.44}, "charge": "+2", "metals_about_the_vacant_site_in_the_perfect_film": "In3", "atoms_within_4_Å_of_the_defect_or_described_below,_by_their_numbers_in_this_cell,_xyz_in_Å": "the vacant site: 0.00 0.00 0.00; In 35: 1.99 -0.85 -0.13; O 171: 1.57 0.33 1.56; In 38: -0.38 0.51 2.26; In 9: -1.30 0.09 -2.15; O 166: -1.27 1.96 -1.38; O 89: -2.04 -0.61 1.69; O 84: 1.83 -1.44 -2.10; O 161: -0.82 -3.00 -0.52; O 92: -1.08 2.50 1.70; O 172: 1.60 -2.61 1.26; O 146: 3.11 1.08 -0.75; In 43: -2.56 -2.20 0.27; O 167: -2.90 -1.03 -1.47; In 26: -0.34 3.41 -0.10; O 138: 0.16 0.10 -3.50; O 122: -0.14 -1.22 3.64; O 90: 1.97 3.28 0.81; In 14: 3.28 1.68 1.51", "O": "atom 171", "is": "the most changed O within 4 Å", "neighbours_(and_how_many_O_each_metal_has)": "In at 2.08 Å (5 O), In at 2.11 Å (5 O), In at 2.18 Å (6 O)", "from_the_defect_Å": 2.24, "in_the_perfect_film": "In at 2.10 Å (6 O), In at 2.19 Å (6 O), In at 2.34 Å (6 O), In at 2.38 Å (6 O)", "moved_from_there_Å": 0.57, "initial-state_shift_in_r²SCAN_eV": 0.68, "of_which_the_change_from_the_perfect_film_eV": 0.63, "absorption_in_the_perfect_film": {"cross-section_in_Mb_at_every_0.5_eV_from_528_eV": {"r²SCAN, whole hole": "0.00 0.00 0.00 0.00 0.01 0.05 0.13 0.29 0.54 0.76 0.93 1.11 1.16 0.92 0.60 0.50 0.60 0.75 0.79 0.67 0.60 0.60 0.61 0.64 0.61 0.50 0.39 0.30 0.23 0.19 0.20 0.24 0.26 0.28 0.30 0.31 0.31 0.30 0.29 0.31 0.30", "r²SCAN, half a hole": "0.00 0.00 0.00 0.01 0.03 0.08 0.18 0.34 0.51 0.69 0.95 1.23 1.29 1.03 0.70 0.64 0.78 0.92 0.91 0.83 0.81 0.79 0.82 0.87 0.82 0.66 0.49 0.35 0.26 0.26 0.28 0.29 0.31 0.33 0.35 0.35 0.33 0.30 0.31 0.31 0.29", "LAK, whole hole": "0.00 0.00 0.00 0.00 0.02 0.06 0.14 0.30 0.54 0.75 0.91 1.09 1.15 0.95 0.65 0.53 0.58 0.70 0.71 0.59 0.55 0.56 0.57 0.61 0.59 0.49 0.38 0.30 0.23 0.19 0.20 0.24 0.27 0.28 0.30 0.31 0.31 0.30 0.29 0.30 0.30"}, "peaks_in_eV_(and_Mb)": {"r²SCAN, whole hole": "533.8 (1.17), 536.8 (0.80), 539.6 (0.64)", "r²SCAN, half a hole": "533.8 (1.31), 536.7 (0.93), 539.6 (0.87), 545.3 (0.35)", "LAK, whole hole": "533.9 (1.16), 536.8 (0.73), 539.6 (0.61)"}, "edge_eV": {"r²SCAN, whole hole": 531.4, "r²SCAN, half a hole": 531.24, "LAK, whole hole": 531.37}, "mean_energy_eV": {"r²SCAN, whole hole": 537.77, "r²SCAN, half a hole": 537.85, "LAK, whole hole": 537.75}}, "absorption_with_the_defect": {"cross-section_in_Mb_at_every_0.5_eV_from_528_eV": {"r²SCAN, whole hole": "0.00 0.00 0.00 0.00 0.04 0.15 0.20 0.32 0.65 1.04 1.21 1.03 0.75 0.60 0.51 0.46 0.54 0.67 0.68 0.60 0.49 0.45 0.44 0.43 0.45 0.53 0.56 0.49 0.41 0.33 0.28 0.28 0.28 0.29 0.33 0.36 0.38 0.44 0.48 0.47 0.46", "r²SCAN, half a hole": "0.00 0.00 0.00 0.01 0.08 0.18 0.27 0.39 0.60 0.92 1.24 1.28 1.05 0.81 0.59 0.55 0.68 0.80 0.84 0.74 0.61 0.57 0.53 0.52 0.59 0.69 0.67 0.59 0.46 0.37 0.35 0.33 0.33 0.35 0.37 0.39 0.45 0.50 0.49 0.48 0.48", "LAK, whole hole": "0.00 0.00 0.00 0.01 0.08 0.18 0.18 0.34 0.70 1.06 1.20 0.98 0.70 0.59 0.54 0.48 0.53 0.64 0.63 0.54 0.45 0.42 0.42 0.40 0.43 0.51 0.57 0.49 0.39 0.33 0.28 0.28 0.27 0.29 0.33 0.36 0.38 0.44 0.49 0.47 0.45"}, "peaks_in_eV_(and_Mb)": {"r²SCAN, whole hole": "533.0 (1.21), 536.7 (0.69), 540.9 (0.57)", "r²SCAN, half a hole": "533.3 (1.31), 536.9 (0.85), 540.6 (0.69)", "LAK, whole hole": "532.9 (1.21), 536.7 (0.65), 540.9 (0.57)"}, "edge_eV": {"r²SCAN, whole hole": 531.33, "r²SCAN, half a hole": 530.92, "LAK, whole hole": 531.31}, "mean_energy_eV": {"r²SCAN, whole hole": 538.2, "r²SCAN, half a hole": 538.17, "LAK, whole hole": 538.15}}, "change_from_the_perfect_film_eV": {"edge": {"r²SCAN, whole hole": -0.07, "r²SCAN, half a hole": -0.32, "LAK, whole hole": -0.06}, "mean energy": {"r²SCAN, whole hole": 0.43, "r²SCAN, half a hole": 0.32, "LAK, whole hole": 0.4}}, "run_times": ["r²SCAN ground state, with core levels and field gradients, in VASP, 2 runs (179 to 180 atoms): 723 to 745 s each on 16 vCPUs (AMD EPYC, Intel Xeon).", "r²SCAN single point with a core hole, and its absorption at that density, in VASP, 2 runs (179 to 180 atoms): 2,891 to 3,000 s each on 16 vCPUs (Intel Xeon).", "r²SCAN single point with half a core hole, and its absorption at that density, in VASP, 2 runs (179 to 180 atoms): 2,742 to 3,467 s each on 16 vCPUs (AMD EPYC, Intel Xeon).", "LAK single point with a core hole, and its absorption at that density, in VASP, 2 runs (179 to 180 atoms): 2,717 to 2,900 s each on 16 vCPUs (AMD EPYC, Intel Xeon).", "LAK ground state, with core levels and field gradients, in VASP, 2 runs (179 to 180 atoms): 754 to 918 s each on 16 vCPUs (AMD EPYC)."]}